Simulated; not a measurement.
{"formula": "ZnAlON", "space_group": "Pca2_1", "property": "band gap", "method": {"name": "HSE06, without phonons or spin–orbit coupling, but for the values that name the coupling", "program": "dft", "known_error": "In our tests on 150 semiconductors to which it gave 1 to 4 eV, HSE06 missed the measured gap by 0.3 eV on average, and was up to about 1 eV too narrow in ionic ones."}, "values": {"band_gap_eV": 3.67, "gap_type": "direct", "valence_top_at": "Γ", "conduction_bottom_at": "Γ", "least_direct_gap_eV": 3.67, "band_gap_with_spin_orbit_eV": 3.67}, "structure": {"cell": {"a": 5.477, "b": 6.311, "c": 5.097}, "sites": [["Zn", "4a", 0.0759, 0.1397, 0], ["Al", "4a", 0.0864, 0.6173, 0.0008], ["O", "4a", 0.0664, 0.1388, 0.4019], ["N", "4a", 0.0964, 0.6099, 0.3679]], "relaxed_in": "r²SCAN", "starting_structure": "a calculated one from the Open Quantum Materials Database"}, "ground_state": {"method": "r²SCAN", "program": "dft", "energy_above_hull_meV_per_atom": 9, "band_gap_eV": 2.74, "magnetic_order": "none"}, "notes_on_the_results": {"notes": ["Spin–orbit coupling doesn't change the gap in r²SCAN on this structure, and so is taken not to change HSE06's.", "The remaining notes are on the crystal's structure and ground state.", "The crystal lies 9 meV per atom above another structure of this formula, one from OQMD in space group Pmc2_1."]}, "run_times": {"this_property": ["HSE06 single point with band energies (16 atoms, 54 k-points, bands at 4 k-points): 23 s on 16 vCPUs (AMD EPYC).", "r²SCAN+SOC single point with band energies (16 atoms, 54 k-points, with a search for the band edges over many further k-points): 33 s on 16 vCPUs (AMD EPYC).", "Together these used 15 vCPU-minutes.", "Of these, the runs added for a study of the band edges with spin–orbit coupling (methods run: r²SCAN+SOC) used 8.8 vCPU-minutes.", "A calculation may also rest on runs that weren't added for it."]}}